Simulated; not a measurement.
{"material": "amorphous Sn₇₆In₂₄ oxide", "nominal_atomic_percent": {"In": 8.33, "O": 65.28, "Sn": 26.39}, "how_its_cells_were_made": "The learned potential PET-MAD-S 1.6 cooled 6 melts of about 98 atoms (starting temperature 3400 to 4000 K) at 75 to 88 K/ps, with its pressure corrected to DFT's, to 45% of their starting temperature, and then to 300 K in a few ps. VASP, in r²SCAN+rVV10 without spin, then relaxed each glass's atoms and volume at 0 K. Springs kept the hot anions from pairing. So fast a quench leaves more disorder than a real glass has, and the composition may really crystallise or unmix.", "cell": "Number 5 of 6. One cell's values scatter about the glass's.", "atoms_in_the_cell": {"In": 8, "O": 64, "Sn": 26}, "structure": {"method": "A learned potential's quench, last relaxed in r²SCAN+rVV10 by our DFT code.", "cubic_cell_side_angstrom": 10.892, "positions_angstrom": {"In": [[9.26, 1.57, 9.49], [4.68, 8.16, 8.36], [7.99, 4.36, 1.92], [9.83, 0.15, 6.79], [7.59, 8.29, 2.25], [3.03, 10.79, 10.4], [7.14, 3.21, 7.44], [5.05, 0.37, 2.16]], "O": [[1.48, 6.52, 0.51], [3.03, 6.57, 8.75], [8.02, 6.26, 5.8], [5.48, 3.39, 8.81], [8.77, 9.17, 7.65], [5.53, 2.48, 1.71], [7.43, 1.43, 10.49], [4.68, 10.37, 5.8], [10.43, 2.93, 10.74], [10.85, 0.6, 8.56], [8.95, 9.93, 2.48], [4.28, 4.19, 0.13], [2.93, 0.43, 8.31], [9.05, 10.3, 10.31], [10.07, 7.88, 5.72], [0.71, 6.05, 3.48], [5.67, 1.79, 6.54], [7.76, 10.16, 5.41], [3.58, 5.7, 2.75], [7.9, 2.81, 5.46], [5.56, 6.25, 9.05], [8.7, 6.35, 9.33], [8.85, 4.78, 3.69], [6.39, 0.91, 3.78], [3.67, 8.78, 10.09], [7.24, 8.34, 10.07], [9.31, 7.28, 3.01], [5.02, 0.69, 10.72], [0.44, 2.85, 3.45], [2.96, 8.8, 7.06], [9.82, 8.07, 0.45], [6.97, 6.49, 1.47], [5.86, 4.34, 6.08], [4.45, 9.37, 3.14], [10.38, 4.57, 5.73], [1.21, 9.62, 10.66], [8.62, 3.53, 8.82], [5.85, 10.11, 8.58], [9.81, 1.03, 4.89], [1.5, 6.42, 6.19], [6.15, 4.41, 3.35], [8.61, 2.37, 2.76], [2.09, 1.78, 6.28], [4.44, 6.55, 5.22], [6.63, 7.8, 4.16], [0.77, 10.09, 6.25], [6.01, 8.25, 6.65], [0.13, 3.01, 7.7], [0.07, 0.74, 1.78], [2.66, 3.78, 8.19], [9.76, 5.26, 0.88], [3.02, 0.07, 1.62], [0.32, 8.16, 8.65], [8.04, 1.01, 7.68], [2.02, 1.83, 10.41], [7.12, 4.27, 0.05], [2.41, 0.29, 4.29], [6.51, 9.91, 1.39], [2.57, 8.2, 4.46], [2.51, 2.93, 2.17], [4.16, 2.71, 3.97], [0.43, 5.52, 8.73], [2.27, 4.25, 5.26], [0.74, 8.79, 2.33]], "Sn": [[9.89, 6.19, 4.63], [0.98, 8.21, 6.74], [4.72, 8.53, 4.93], [8.35, 0.54, 3.57], [6.42, 0.01, 6.85], [9.64, 3.08, 4.47], [6.78, 10.38, 10.37], [6.99, 6.29, 10.41], [9.25, 8.37, 9.41], [2.19, 2.41, 4.34], [7.99, 8.24, 6.04], [1.1, 4.61, 7.04], [2.41, 9.64, 2.99], [4.24, 3.96, 2.19], [4.04, 4.86, 9.13], [2.55, 6.08, 4.39], [2.74, 10.77, 6.36], [6.29, 5.8, 4.82], [5.82, 2.65, 10.63], [5.98, 2.7, 4.75], [10.49, 9.93, 1.0], [0.93, 2.35, 1.16], [1.59, 1.92, 8.42], [1.89, 7.78, 9.98], [9.92, 4.71, 9.79], [10.85, 6.81, 1.74]]}}, "density": {"method": "The volume that VASP's r²SCAN+rVV10 gave after the learned potential's quench.", "known_error": "It was 4% from the measured density (root mean square) in 45 oxide glasses and dense films.", "g_per_cm3": 6.46}, "thermal_conductivity": {"method": "Calculated by the harmonic theory of Allen and Feldman, in r²SCAN+rVV10 without spin, by our plane-wave PAW DFT code. That relaxed the cell's atoms again at its volume, to 0.003 eV/Å, and found its force constants by perturbation theory, at 500 eV and Γ. They were interpolated to 4×4×4 wavevectors, with the long-ranged forces of the Born charges. A mode's diffusivity sums its couplings to the others by the heat flux, and we gave that sum's delta function a Gaussian's standard deviation of 1.1 meV, which is four spacings of the lower half of the modes. The modes have Bose–Einstein statistics, and the structure is frozen at every temperature. Anharmonicity, the long free paths of sound waves, any electrons' heat and a film's interfaces are left out.", "known_error": "It usually reads low, and it failed its check on films. For about 55 bulk oxide glasses at room temperature, it gave a median 0.8 of the measured value, and 0.65 to 1.1 for eight in ten. About a quarter of those were measured as diffusivities, which we multiplied by our own heat capacities. For 19 oxide and nitride films the median was 0.8 too, but that range was 0.5 to 1.6, and it predicted the changes between one laboratory's films no better than assuming none. In–Zn and In–Ga–Zn oxides read 0.45 to 0.75, and no oxide of Hf or Zr could be checked. Other temperatures are nearly unchecked, and the cold values can be much lower still, as Si₃N₄'s was at 100 K.", "at_300_k_w_per_m_k": 0.785, "along_x_y_and_z_at_300_k_w_per_m_k": [0.76, 0.849, 0.745], "by_temperature_w_per_m_k": {"100 K": 0.438, "150 K": 0.574, "200 K": 0.669, "250 K": 0.737, "300 K": 0.785, "400 K": 0.845, "500 K": 0.878, "600 K": 0.898}}, "dielectric_response": {"method": "Perturbation theory in r²SCAN+rVV10 by our DFT code, on a shifted 2×2×2 mesh, with the ions' part from the harmonic modes at Γ. One soft mode can dominate that part in a cell.", "known_error": "These weren't themselves checked against measurements. In 356 oxide cells both constants were a median 2% above those of a method in VASP, whose static constant erred by about 25% against measured oxides. That one was 1.6 to 1.8 times too high for five of nine films with much La or Zr, and only 0.4 to 0.6 of the four highest measured constants, those of Nb₂O₅, SrTa₂O₆, LaLuO₃ and a bismuth borate.", "electronic_dielectric_constant": 4.22, "static_dielectric_constant": 17.3, "mean_born_charges_e": {"In": 3.4, "O": -2.07, "Sn": 4.04}}, "run_times": ["r²SCAN+rVV10 relaxation, perturbation theory with a field and Allen–Feldman sums in our DFT code (98 atoms): 720 s on 16 vCPUs (AMD EPYC)."]}